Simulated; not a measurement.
{"formula": "Y5GaS5", "space_group": "C2/m", "property": "band gap", "method": {"name": "HSE06, without phonons or spin–orbit coupling", "program": "dft", "known_error": "In our tests HSE06 closed several narrow gaps, of up to 0.3 eV, and an optical one of 0.75 eV. A zero can also be false where the real crystal has a lower symmetry."}, "notes": ["The calculation keeps the crystal's symmetry, so it could miss a gap that needs orbitals or charges to order, or atoms to pair."], "structure": {"cell": {"a": 12.636, "b": 5.586, "c": 7.952, "beta": 108.47}, "sites": [["Y", "2a", 0, 0, 0], ["Y", "4i", 0.3349, 0, 0.6631], ["Y", "4i", 0.3397, 0, 0.1756], ["Ga", "2b", 0, 0.5, 0], ["S", "2d", 0, 0.5, 0.5], ["S", "4i", 0.1747, 0, 0.3328], ["S", "4i", 0.1737, 0, 0.8429]], "relaxed_in": "r²SCAN", "starting_structure": "a calculated one from the Alexandria database"}, "values": {"band_gap_eV": 0.0}, "ground_state": {"method": "r²SCAN", "program": "dft", "energy_above_hull_meV_per_atom": 66, "band_gap_eV": 0.0, "magnetic_order": "none"}, "notes_on_the_results": {"notes": ["The valence and conduction bands overlap, by at least 0.21 eV."]}, "run_times": {"this_property": ["HSE06 single point with band energies (11 atoms, 60 k-points, bands at 9 k-points): 24 s on 16 vCPUs (AMD EPYC)."]}}